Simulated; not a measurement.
{"material": "amorphous Si₀.₆Dy₀.₄O₁.₅₄N₀.₁₇ on GaN", "family": "amorphous insulators on GaN and silicon carbide", "design": {"channel": "GaN", "host": "Si", "guest": "Dy", "share": 0.4, "nitrogen": 0.1}, "what": "one periodic stack of amorphous Si₀.₆Dy₀.₄O₁.₅₄N₀.₁₇ and GaN(0001), with two interfaces", "formula": "Dy17Ga120H18N129O73Si26", "method": "Quenched from the melt with the learned potential PET-MAD, and partly relaxed in r²SCAN (our DFT code) with the channel's inner planes held. The barriers use this stack's line-up, HSE06 edges for the channel, and dielectric-dependent PBE0 edges for the vibrating glass. The channel is two mirrored halves, whose backs are capped with hydrogen and face each other across a gap.", "check_against_measurements": {"summary": "Barriers for holes were compared with 18 photoemission values from three groups, mostly of simple oxides on GaN. A change of insulator within one group's values was 0.63 eV off, against 1.03 eV for predicting no change, but among the metal oxides alone it was hardly better than predicting no change. Barriers for electrons failed the same check (1.6 eV off, no better than no change), and oxynitrides, the interface's own dipole and the other properties are unchecked.", "properties": {"barrier for holes": {"bar": "missed, with an error in a change of 0.63 eV, where 0.5 was allowed and predicting no change gives 1.03", "least_change_taken_as_resolved": "0.65 eV"}}, "failed": {"barrier for electrons": "an error in a change of 1.63 eV, against a bar of 0.50 and 1.60 for predicting no change"}}, "known_limit": "Against 12 measured cases on GaN and SiC, ten of this method's conduction edges were within about 0.8 eV, as often high as low. MgO's was about 3 eV too low, and that of an oxide of Al and Ti 1.5 eV too high. So a change in the barrier for electrons between insulators was no better than predicting none. Where our DFT code holds a lanthanide's 4f shell in the core, it uses pslibrary's PAW files with an added f projector. That projector was set by agreement with VASP, so a repeat in VASP isn't wholly independent.", "caveats": ["The learned potential treated Dy as Y. DFT has Dy with its 4f shell in the core, so the edges leave out any 4f levels.", "By our own rule, a cell is partly crystallised if its cations' strongest Bragg peak is over half a perfect crystal's. Glassy ones have 0.15 to 0.4 of it, and some lie between.", "The hybrid's gaps of these glasses can miss those of real films by about 2 eV either way. Silica's is 9.9 eV against a measured 8.9 (Afanas'ev and Stesmans, 2000), and MgO's barriers on GaN are 2.3 eV for holes and 0.1 for electrons, against a measured 1.2 and 2.8 (Supardan and colleagues, 2019)."], "against_photoemission": "This very pair wasn't compared. In the check's SiO₂ on GaN, the barrier for holes is within 0.1 eV of the median of 2 series of measurements (whose values span 1.2 eV). Nitrogen moves the valence edge, and this design may miss by another amount.", "quench_ps": 13.8, "partly_crystallised": false, "strongest_bragg_peak_of_the_cations": 0.252, "barriers_ev": {"electrons": 2.42, "holes": 1.138}, "r2scan_gap_at_one_k_point_ev": 1.78, "largest_force_left_ev_angstrom": 0.067, "structure_from_learned_potential": {"lattice_angstrom": [[9.567, 5.524, 0.0], [-9.567, 5.524, 0.0], [0.0, 0.0, 46.812]], "sites_fractional": [["Ga", 0.9996, 0.494, 0.5962], ["Ga", 0.1701, 0.8357, 0.5988], ["Ga", 0.9833, 0.9914, 0.602], ["Ga", 0.1669, 0.3294, 0.6001], ["Ga", 0.3242, 0.6625, 0.5989], ["Ga", 0.3361, 0.1651, 0.5964], ["Ga", 0.4976, 0.5012, 0.599], ["Ga", 0.6597, 0.8276, 0.5973], ["Ga", 0.4989, 0.9983, 0.5987], ["Ga", 0.6689, 0.3248, 0.6027], ["Ga", 0.8339, 0.6613, 0.6054], ["Ga", 0.8354, 0.1686, 0.5927], ["N", 0.1629, 0.6662, 0.5847], ["N", 0.3345, 0.9992, 0.5838], ["N", 0.1593, 0.1565, 0.5877], ["N", 0.3315, 0.4996, 0.5846], ["N", 0.4935, 0.8279, 0.5856], ["N", 0.5061, 0.3375, 0.5863], ["N", 0.6712, 0.6654, 0.5871], ["N", 0.8266, 0.9929, 0.5842], ["N", 0.6642, 0.1655, 0.5834], ["N", 0.8302, 0.4958, 0.5877], ["N", 0.9966, 0.8308, 0.5887], ["N", 0.0061, 0.3327, 0.5828], ["Ga", 0.1668, 0.6671, 0.5433], ["Ga", 0.3336, 0.9996, 0.5431], ["Ga", 0.1647, 0.1652, 0.5447], ["Ga", 0.333, 0.5, 0.5437], ["Ga", 0.4988, 0.8328, 0.5437], ["Ga", 0.5024, 0.3349, 0.5443], ["Ga", 0.6682, 0.6659, 0.5447], ["Ga", 0.833, 0.9982, 0.5429], ["Ga", 0.6651, 0.1673, 0.5429], ["Ga", 0.8315, 0.4993, 0.5451], ["Ga", 0.9988, 0.8325, 0.5455], ["Ga", 0.0021, 0.3342, 0.5423], ["N", 0.0, 0.5, 0.5302], ["N", 0.1667, 0.8333, 0.5302], ["N", 0.0, 0.0, 0.5302], ["N", 0.1667, 0.3333, 0.5302], ["N", 0.3333, 0.6667, 0.5302], ["N", 0.3333, 0.1667, 0.5302], ["N", 0.5, 0.5, 0.5302], ["N", 0.6667, 0.8333, 0.5302], ["N", 0.5, 0.0, 0.5302], ["N", 0.6667, 0.3333, 0.5302], ["N", 0.8333, 0.6667, 0.5302], ["N", 0.8333, 0.1667, 0.5302], ["Ga", 0.0, 0.5, 0.4884], ["Ga", 0.1667, 0.8333, 0.4884], ["Ga", 0.0, 0.0, 0.4884], ["Ga", 0.1667, 0.3333, 0.4884], ["Ga", 0.3333, 0.6667, 0.4884], ["Ga", 0.3333, 0.1667, 0.4884], ["Ga", 0.5, 0.5, 0.4884], ["Ga", 0.6667, 0.8333, 0.4884], ["Ga", 0.5, 0.0, 0.4884], ["Ga", 0.6667, 0.3333, 0.4884], ["Ga", 0.8333, 0.6667, 0.4884], ["Ga", 0.8333, 0.1667, 0.4884], ["N", 0.1667, 0.6667, 0.4747], ["N", 0.3333, 1.0, 0.4747], ["N", 0.1667, 0.1667, 0.4747], ["N", 0.3333, 0.5, 0.4747], ["N", 0.5, 0.8333, 0.4747], ["N", 0.5, 0.3333, 0.4747], ["N", 0.6667, 0.6667, 0.4747], ["N", 0.8333, 1.0, 0.4747], ["N", 0.6667, 0.1667, 0.4747], ["N", 0.8333, 0.5, 0.4747], ["N", 0.0, 0.8333, 0.4747], ["N", 1.0, 0.3333, 0.4747], ["Ga", 0.1667, 0.6667, 0.4329], ["Ga", 0.3333, 1.0, 0.4329], ["Ga", 0.1667, 0.1667, 0.4329], ["Ga", 0.3333, 0.5, 0.4329], ["Ga", 0.5, 0.8333, 0.4329], ["Ga", 0.5, 0.3333, 0.4329], ["Ga", 0.6667, 0.6667, 0.4329], ["Ga", 0.8333, 1.0, 0.4329], ["Ga", 0.6667, 0.1667, 0.4329], ["Ga", 0.8333, 0.5, 0.4329], ["Ga", 0.0, 0.8333, 0.4329], ["Ga", 1.0, 0.3333, 0.4329], ["N", 0.0, 0.5, 0.4193], ["N", 0.1667, 0.8333, 0.4193], ["N", 0.0, 0.0, 0.4193], ["N", 0.1667, 0.3333, 0.4193], ["N", 0.3333, 0.6667, 0.4193], ["N", 0.3333, 0.1667, 0.4193], ["N", 0.5, 0.5, 0.4193], ["N", 0.6667, 0.8333, 0.4193], ["N", 0.5, 0.0, 0.4193], ["N", 0.6667, 0.3333, 0.4193], ["N", 0.8333, 0.6667, 0.4193], ["N", 0.8333, 0.1667, 0.4193], ["Ga", 0.0, 0.5, 0.3774], ["Ga", 0.1667, 0.8333, 0.3774], ["Ga", 0.0, 0.0, 0.3774], ["Ga", 0.1667, 0.3333, 0.3774], ["Ga", 0.3333, 0.6667, 0.3774], ["Ga", 0.3333, 0.1667, 0.3774], ["Ga", 0.5, 0.5, 0.3774], ["Ga", 0.6667, 0.8333, 0.3774], ["Ga", 0.5, 0.0, 0.3774], ["Ga", 0.6667, 0.3333, 0.3774], ["Ga", 0.8333, 0.6667, 0.3774], ["Ga", 0.8333, 0.1667, 0.3774], ["N", 0.1667, 0.6667, 0.3638], ["N", 0.3333, 1.0, 0.3638], ["N", 0.1667, 0.1667, 0.3638], ["N", 0.3333, 0.5, 0.3638], ["N", 0.5, 0.8333, 0.3638], ["N", 0.5, 0.3333, 0.3638], ["N", 0.6667, 0.6667, 0.3638], ["N", 0.8333, 1.0, 0.3638], ["N", 0.6667, 0.1667, 0.3638], ["N", 0.8333, 0.5, 0.3638], ["N", 0.0, 0.8333, 0.3638], ["N", 1.0, 0.3333, 0.3638], ["H", 0.3333, 1.0, 0.342], ["H", 0.1667, 0.1667, 0.342], ["H", 0.3333, 0.5, 0.342], ["H", 0.5, 0.8333, 0.342], ["H", 0.6667, 0.6667, 0.342], ["H", 0.6667, 0.1667, 0.342], ["H", 0.8333, 0.5, 0.342], ["H", 0.0, 0.8333, 0.342], ["H", 1.0, 0.3333, 0.342], ["Ga", 0.0024, 0.4983, 0.9954], ["Ga", 0.1692, 0.8323, 1.0], ["Ga", 0.0038, 0.0006, 0.0018], ["Ga", 0.1685, 0.332, 0.0031], ["Ga", 0.3344, 0.6652, 0.9995], ["Ga", 0.3352, 0.1668, 0.0009], ["Ga", 0.5028, 0.5008, 0.999], ["Ga", 0.6699, 0.8316, 0.0016], ["Ga", 0.5018, 0.0004, 0.0037], ["Ga", 0.6725, 0.334, 0.9986], ["Ga", 0.8348, 0.6619, 0.9973], ["Ga", 0.8348, 0.1626, 0.0001], ["N", 0.1667, 0.6637, 0.0124], ["N", 0.3329, 0.9985, 0.0154], ["N", 0.1704, 0.1664, 0.0149], ["N", 0.3379, 0.5008, 0.0147], ["N", 0.5016, 0.8314, 0.0135], ["N", 0.5051, 0.335, 0.0122], ["N", 0.6688, 0.6643, 0.0132], ["N", 0.8341, 0.9991, 0.0151], ["N", 0.6717, 0.1681, 0.0137], ["N", 0.8379, 0.498, 0.0133], ["N", 0.001, 0.8303, 0.0128], ["N", 0.9987, 0.3314, 0.0129], ["Ga", 0.1658, 0.6654, 0.0545], ["Ga", 0.3323, 0.9995, 0.0562], ["Ga", 0.1673, 0.1665, 0.0562], ["Ga", 0.3349, 0.5008, 0.0557], ["Ga", 0.4999, 0.8321, 0.0557], ["Ga", 0.5014, 0.3342, 0.0548], ["Ga", 0.6674, 0.6656, 0.055], ["Ga", 0.8334, 0.0003, 0.0561], ["Ga", 0.6684, 0.1683, 0.0556], ["Ga", 0.8346, 0.5, 0.0545], ["Ga", 0.9996, 0.8319, 0.0549], ["Ga", 0.9991, 0.334, 0.055], ["N", 0.0, 0.5, 0.0692], ["N", 0.1667, 0.8333, 0.0692], ["N", 0.0, 0.0, 0.0692], ["N", 0.1667, 0.3333, 0.0692], ["N", 0.3333, 0.6667, 0.0692], ["N", 0.3333, 0.1667, 0.0692], ["N", 0.5, 0.5, 0.0692], ["N", 0.6667, 0.8333, 0.0692], ["N", 0.5, 0.0, 0.0692], ["N", 0.6667, 0.3333, 0.0692], ["N", 0.8333, 0.6667, 0.0692], ["N", 0.8333, 0.1667, 0.0692], ["Ga", 0.0, 0.5, 0.111], ["Ga", 0.1667, 0.8333, 0.111], ["Ga", 0.0, 0.0, 0.111], ["Ga", 0.1667, 0.3333, 0.111], ["Ga", 0.3333, 0.6667, 0.111], ["Ga", 0.3333, 0.1667, 0.111], ["Ga", 0.5, 0.5, 0.111], ["Ga", 0.6667, 0.8333, 0.111], ["Ga", 0.5, 0.0, 0.111], ["Ga", 0.6667, 0.3333, 0.111], ["Ga", 0.8333, 0.6667, 0.111], ["Ga", 0.8333, 0.1667, 0.111], ["N", 0.1667, 0.6667, 0.1246], ["N", 0.3333, 1.0, 0.1246], ["N", 0.1667, 0.1667, 0.1246], ["N", 0.3333, 0.5, 0.1246], ["N", 0.5, 0.8333, 0.1246], ["N", 0.5, 0.3333, 0.1246], ["N", 0.6667, 0.6667, 0.1246], ["N", 0.8333, 1.0, 0.1246], ["N", 0.6667, 0.1667, 0.1246], ["N", 0.8333, 0.5, 0.1246], ["N", 0.0, 0.8333, 0.1246], ["N", 1.0, 0.3333, 0.1246], ["Ga", 0.1667, 0.6667, 0.1664], ["Ga", 0.3333, 1.0, 0.1664], ["Ga", 0.1667, 0.1667, 0.1664], ["Ga", 0.3333, 0.5, 0.1664], ["Ga", 0.5, 0.8333, 0.1664], ["Ga", 0.5, 0.3333, 0.1664], ["Ga", 0.6667, 0.6667, 0.1664], ["Ga", 0.8333, 1.0, 0.1664], ["Ga", 0.6667, 0.1667, 0.1664], ["Ga", 0.8333, 0.5, 0.1664], ["Ga", 0.0, 0.8333, 0.1664], ["Ga", 1.0, 0.3333, 0.1664], ["N", 0.0, 0.5, 0.1801], ["N", 0.1667, 0.8333, 0.1801], ["N", 0.0, 0.0, 0.1801], ["N", 0.1667, 0.3333, 0.1801], ["N", 0.3333, 0.6667, 0.1801], ["N", 0.3333, 0.1667, 0.1801], ["N", 0.5, 0.5, 0.1801], ["N", 0.6667, 0.8333, 0.1801], ["N", 0.5, 0.0, 0.1801], ["N", 0.6667, 0.3333, 0.1801], ["N", 0.8333, 0.6667, 0.1801], ["N", 0.8333, 0.1667, 0.1801], ["Ga", 0.0, 0.5, 0.2219], ["Ga", 0.1667, 0.8333, 0.2219], ["Ga", 0.0, 0.0, 0.2219], ["Ga", 0.1667, 0.3333, 0.2219], ["Ga", 0.3333, 0.6667, 0.2219], ["Ga", 0.3333, 0.1667, 0.2219], ["Ga", 0.5, 0.5, 0.2219], ["Ga", 0.6667, 0.8333, 0.2219], ["Ga", 0.5, 0.0, 0.2219], ["Ga", 0.6667, 0.3333, 0.2219], ["Ga", 0.8333, 0.6667, 0.2219], ["Ga", 0.8333, 0.1667, 0.2219], ["N", 0.1667, 0.6667, 0.2356], ["N", 0.3333, 1.0, 0.2356], ["N", 0.1667, 0.1667, 0.2356], ["N", 0.3333, 0.5, 0.2356], ["N", 0.5, 0.8333, 0.2356], ["N", 0.5, 0.3333, 0.2356], ["N", 0.6667, 0.6667, 0.2356], ["N", 0.8333, 1.0, 0.2356], ["N", 0.6667, 0.1667, 0.2356], ["N", 0.8333, 0.5, 0.2356], ["N", 0.0, 0.8333, 0.2356], ["N", 1.0, 0.3333, 0.2356], ["H", 0.3333, 1.0, 0.2574], ["H", 0.1667, 0.1667, 0.2574], ["H", 0.3333, 0.5, 0.2574], ["H", 0.5, 0.8333, 0.2574], ["H", 0.6667, 0.6667, 0.2574], ["H", 0.6667, 0.1667, 0.2574], ["H", 0.8333, 0.5, 0.2574], ["H", 0.0, 0.8333, 0.2574], ["H", 1.0, 0.3333, 0.2574], ["Dy", 0.6947, 0.6868, 0.9296], ["Dy", 0.3104, 0.5141, 0.8751], ["O", 0.4986, 0.4486, 0.749], ["O", 0.8429, 0.6461, 0.6447], ["O", 0.8158, 0.4904, 0.9111], ["O", 0.4836, 0.3901, 0.6988], ["O", 0.3189, 0.6088, 0.7803], ["O", 0.6592, 0.1017, 0.7258], ["O", 0.8277, 0.748, 0.8838], ["O", 0.5387, 0.6766, 0.8961], ["Si", 0.0183, 0.3995, 0.8489], ["Si", 0.8468, 0.9902, 0.9493], ["O", 0.1003, 0.7319, 0.8102], ["O", 0.6004, 0.9506, 0.9065], ["O", 0.2233, 0.3642, 0.8017], ["O", 0.3564, 0.8288, 0.748], ["N", 0.1705, 0.5451, 0.8328], ["O", 0.8265, 0.2167, 0.9031], ["N", 0.6745, 0.2823, 0.6463], ["Si", 0.5011, 0.8014, 0.8927], ["O", 0.4794, 0.6487, 0.6857], ["Dy", 0.3433, 0.9813, 0.7208], ["O", 0.0813, 0.8972, 0.9046], ["O", 0.875, 0.3987, 0.8407], ["O", 0.9444, 0.7653, 0.772], ["O", 0.7315, 0.0348, 0.6729], ["Si", 0.2391, 0.769, 0.6616], ["O", 0.4651, 0.5501, 0.8384], ["O", 0.0705, 0.9599, 0.8123], ["Si", 0.9743, 0.724, 0.7405], ["Dy", 0.0226, 0.3414, 0.9285], ["O", 0.13, 0.0695, 0.6845], ["O", 0.3444, 0.8488, 0.6864], ["O", 0.5429, 0.7399, 0.7427], ["O", 0.8243, 0.1277, 0.9577], ["O", 0.3335, 0.6403, 0.9604], ["Dy", 0.3095, 0.2778, 0.6679], ["O", 0.213, 0.8609, 0.9604], ["N", 0.3028, 0.65, 0.6428], ["O", 0.2783, 0.5645, 0.7277], ["Si", 0.3248, 0.4948, 0.9507], ["O", 0.0196, 0.4786, 0.6351], ["O", 0.3847, 0.1851, 0.6347], ["O", 0.897, 0.9411, 0.6406], ["O", 0.8445, 0.6751, 0.7174], ["Si", 0.9531, 0.9105, 0.8939], ["N", 0.8143, 0.6267, 0.9582], ["O", 0.0286, 0.4301, 0.7856], ["Dy", 0.7524, 0.9771, 0.7287], ["O", 0.6535, 0.7288, 0.7964], ["O", 0.7643, 0.0176, 0.7766], ["O", 0.6178, 0.8044, 0.6398], ["Si", 0.4927, 0.1487, 0.6525], ["O", 0.3373, 0.1455, 0.9622], ["O", 0.774, 0.9466, 0.8287], ["Si", 0.152, 0.4299, 0.7131], ["O", 0.1845, 0.3582, 0.9644], ["Si", 0.7615, 0.9122, 0.6602], ["Dy", 0.8476, 0.5555, 0.8674], ["Dy", 0.7978, 0.0544, 0.8753], ["O", 0.6993, 0.3357, 0.9581], ["O", 0.9965, 0.5886, 0.7461], ["Dy", 0.789, 0.2055, 0.8077], ["O", 0.3336, 0.8477, 0.8388], ["O", 0.4787, 0.5296, 0.6375], ["O", 0.7919, 0.3178, 0.762], ["Si", 0.153, 0.4724, 0.6496], ["O", 0.4342, 0.1334, 0.6839], ["O", 0.3195, 0.3087, 0.8603], ["Si", 0.6996, 0.1294, 0.6479], ["Si", 0.6856, 0.8881, 0.7989], ["O", 0.0137, 0.3639, 0.7328], ["O", 0.7707, 0.8378, 0.6893], ["O", 0.2692, 0.4529, 0.9183], ["O", 0.0893, 0.6883, 0.8671], ["O", 0.0774, 0.6894, 0.6739], ["Si", 0.5007, 0.9186, 0.8342], ["Dy", 0.1874, 0.7891, 0.9124], ["O", 0.1019, 0.8503, 0.7232], ["Si", 0.3486, 0.0138, 0.9518], ["Dy", 0.8754, 0.4895, 0.6692], ["Si", 0.1867, 0.4875, 0.7991], ["O", 0.7801, 0.3723, 0.7078], ["N", 0.5264, 0.0231, 0.6383], ["Dy", 0.6865, 0.7164, 0.8458], ["O", 0.6143, 0.0842, 0.8377], ["N", 0.9847, 0.4896, 0.9544], ["Dy", 0.6404, 0.1421, 0.9293], ["O", 0.9915, 0.0229, 0.9637], ["N", 0.2801, 0.1641, 0.7332], ["Si", 0.9577, 0.435, 0.7552], ["O", 0.976, 0.064, 0.7286], ["O", 0.3342, 0.7246, 0.8937], ["N", 0.8471, 0.9452, 0.9149], ["O", 0.2226, 0.861, 0.6362], ["Si", 0.4714, 0.4007, 0.8444], ["O", 0.5482, 0.8383, 0.8582], ["O", 0.7064, 0.8477, 0.962], ["O", 0.4745, 0.3444, 0.8132], ["Si", 0.1753, 0.7095, 0.8377], ["Si", 0.3788, 0.6997, 0.7483], ["Si", 0.6908, 0.2571, 0.731], ["Dy", 0.9854, 0.835, 0.6799], ["Si", 0.4395, 0.3044, 0.7299], ["O", 0.8618, 0.6977, 0.8272], ["Si", 0.9928, 0.7945, 0.8058], ["O", 0.5296, 0.8737, 0.8033], ["O", 0.5398, 0.2387, 0.7391], ["O", 0.0753, 0.4088, 0.8809], ["Si", 0.8342, 0.493, 0.9459], ["Si", 0.1326, 0.1359, 0.7168], ["O", 0.9745, 0.2419, 0.8355], ["Dy", 0.1301, 0.153, 0.8326], ["O", 0.8399, 0.17, 0.631], ["O", 0.3778, 0.0054, 0.9182], ["N", 0.1834, 0.3468, 0.6397], ["O", 0.4934, 0.0225, 0.9649], ["Dy", 0.6088, 0.6127, 0.714], ["O", 0.183, 0.305, 0.7059], ["O", 0.4787, 0.5112, 0.9582], ["O", 0.6203, 0.4718, 0.8611], ["Dy", 0.4637, 0.5095, 0.7896], ["O", 0.9914, 0.0288, 0.8686], ["O", 0.1072, 0.4686, 0.683], ["Si", 0.4665, 0.6559, 0.6527]]}, "structure_after_r2scan": {"lattice_angstrom": [[9.567, 5.524, 0.0], [-9.567, 5.524, 0.0], [0.0, 0.0, 46.812]], "sites_fractional": [["Ga", 0.9984, 0.4939, 0.5964], ["Ga", 0.1673, 0.8351, 0.5989], ["Ga", 0.9819, 0.9907, 0.6021], ["Ga", 0.1657, 0.3291, 0.6009], ["Ga", 0.3224, 0.6619, 0.5992], ["Ga", 0.3338, 0.1651, 0.5966], ["Ga", 0.4956, 0.5019, 0.5994], ["Ga", 0.6587, 0.8279, 0.5975], ["Ga", 0.4965, 0.9975, 0.599], ["Ga", 0.6666, 0.3245, 0.6025], ["Ga", 0.8315, 0.6613, 0.6053], ["Ga", 0.8337, 0.168, 0.593], ["N", 0.1618, 0.6662, 0.5848], ["N", 0.3327, 0.999, 0.5842], ["N", 0.158, 0.1568, 0.5877], ["N", 0.3295, 0.4993, 0.5849], ["N", 0.4921, 0.8276, 0.5858], ["N", 0.5042, 0.3378, 0.5865], ["N", 0.6692, 0.6656, 0.5871], ["N", 0.8253, 0.9929, 0.5844], ["N", 0.6621, 0.1648, 0.5836], ["N", 0.829, 0.4954, 0.5878], ["N", 0.9946, 0.8303, 0.5885], ["N", 0.0043, 0.332, 0.5832], ["Ga", 0.1668, 0.6671, 0.5435], ["Ga", 0.3336, 0.9996, 0.5433], ["Ga", 0.1644, 0.1653, 0.5448], ["Ga", 0.3327, 0.4999, 0.5439], ["Ga", 0.4986, 0.8327, 0.5439], ["Ga", 0.5022, 0.3351, 0.5445], ["Ga", 0.6679, 0.666, 0.5448], ["Ga", 0.8329, 0.9983, 0.5431], ["Ga", 0.6649, 0.1672, 0.543], ["Ga", 0.8314, 0.4993, 0.5451], ["Ga", 0.9984, 0.8326, 0.5455], ["Ga", 0.0022, 0.3342, 0.5427], ["N", 0.0, 0.5, 0.5302], ["N", 0.1667, 0.8333, 0.5302], ["N", 0.0, 0.0, 0.5302], ["N", 0.1667, 0.3333, 0.5302], ["N", 0.3333, 0.6667, 0.5302], ["N", 0.3333, 0.1667, 0.5302], ["N", 0.5, 0.5, 0.5302], ["N", 0.6667, 0.8333, 0.5302], ["N", 0.5, 0.0, 0.5302], ["N", 0.6667, 0.3333, 0.5302], ["N", 0.8333, 0.6667, 0.5302], ["N", 0.8333, 0.1667, 0.5302], ["Ga", 0.0, 0.5, 0.4884], ["Ga", 0.1667, 0.8333, 0.4884], ["Ga", 0.0, 0.0, 0.4884], ["Ga", 0.1667, 0.3333, 0.4884], ["Ga", 0.3333, 0.6667, 0.4884], ["Ga", 0.3333, 0.1667, 0.4884], ["Ga", 0.5, 0.5, 0.4884], ["Ga", 0.6667, 0.8333, 0.4884], ["Ga", 0.5, 0.0, 0.4884], ["Ga", 0.6667, 0.3333, 0.4884], ["Ga", 0.8333, 0.6667, 0.4884], ["Ga", 0.8333, 0.1667, 0.4884], ["N", 0.1667, 0.6667, 0.4747], ["N", 0.3333, 1.0, 0.4747], ["N", 0.1667, 0.1667, 0.4747], ["N", 0.3333, 0.5, 0.4747], ["N", 0.5, 0.8333, 0.4747], ["N", 0.5, 0.3333, 0.4747], ["N", 0.6667, 0.6667, 0.4747], ["N", 0.8333, 1.0, 0.4747], ["N", 0.6667, 0.1667, 0.4747], ["N", 0.8333, 0.5, 0.4747], ["N", 0.0, 0.8333, 0.4747], ["N", 1.0, 0.3333, 0.4747], ["Ga", 0.1667, 0.6667, 0.4329], ["Ga", 0.3333, 1.0, 0.4329], ["Ga", 0.1667, 0.1667, 0.4329], ["Ga", 0.3333, 0.5, 0.4329], ["Ga", 0.5, 0.8333, 0.4329], ["Ga", 0.5, 0.3333, 0.4329], ["Ga", 0.6667, 0.6667, 0.4329], ["Ga", 0.8333, 1.0, 0.4329], ["Ga", 0.6667, 0.1667, 0.4329], ["Ga", 0.8333, 0.5, 0.4329], ["Ga", 0.0, 0.8333, 0.4329], ["Ga", 1.0, 0.3333, 0.4329], ["N", 0.0, 0.5, 0.4193], ["N", 0.1667, 0.8333, 0.4193], ["N", 0.0, 0.0, 0.4193], ["N", 0.1667, 0.3333, 0.4193], ["N", 0.3333, 0.6667, 0.4193], ["N", 0.3333, 0.1667, 0.4193], ["N", 0.5, 0.5, 0.4193], ["N", 0.6667, 0.8333, 0.4193], ["N", 0.5, 0.0, 0.4193], ["N", 0.6667, 0.3333, 0.4193], ["N", 0.8333, 0.6667, 0.4193], ["N", 0.8333, 0.1667, 0.4193], ["Ga", 0.0, 0.5, 0.3774], ["Ga", 0.1667, 0.8333, 0.3774], ["Ga", 0.0, 0.0, 0.3774], ["Ga", 0.1667, 0.3333, 0.3774], ["Ga", 0.3333, 0.6667, 0.3774], ["Ga", 0.3333, 0.1667, 0.3774], ["Ga", 0.5, 0.5, 0.3774], ["Ga", 0.6667, 0.8333, 0.3774], ["Ga", 0.5, 0.0, 0.3774], ["Ga", 0.6667, 0.3333, 0.3774], ["Ga", 0.8333, 0.6667, 0.3774], ["Ga", 0.8333, 0.1667, 0.3774], ["N", 0.1667, 0.6667, 0.3638], ["N", 0.3333, 1.0, 0.3638], ["N", 0.1667, 0.1667, 0.3638], ["N", 0.3333, 0.5, 0.3638], ["N", 0.5, 0.8333, 0.3638], ["N", 0.5, 0.3333, 0.3638], ["N", 0.6667, 0.6667, 0.3638], ["N", 0.8333, 1.0, 0.3638], ["N", 0.6667, 0.1667, 0.3638], ["N", 0.8333, 0.5, 0.3638], ["N", 0.0, 0.8333, 0.3638], ["N", 1.0, 0.3333, 0.3638], ["H", 0.3333, 1.0, 0.342], ["H", 0.1667, 0.1667, 0.342], ["H", 0.3333, 0.5, 0.342], ["H", 0.5, 0.8333, 0.342], ["H", 0.6667, 0.6667, 0.342], ["H", 0.6667, 0.1667, 0.342], ["H", 0.8333, 0.5, 0.342], ["H", 0.0, 0.8333, 0.342], ["H", 1.0, 0.3333, 0.342], ["Ga", 0.0026, 0.503, 0.9956], ["Ga", 0.1705, 0.8361, 0.9997], ["Ga", 0.0043, 0.0045, 0.0018], ["Ga", 0.1692, 0.3354, 0.0027], ["Ga", 0.3351, 0.6685, 0.9999], ["Ga", 0.3361, 0.1702, 0.0013], ["Ga", 0.5035, 0.5047, 0.9991], ["Ga", 0.671, 0.8356, 0.0017], ["Ga", 0.5028, 0.0043, 0.0033], ["Ga", 0.6735, 0.3387, 0.999], ["Ga", 0.8354, 0.6663, 0.9976], ["Ga", 0.8351, 0.1665, 0.0003], ["N", 0.1677, 0.6677, 0.0125], ["N", 0.3341, 0.0017, 0.0154], ["N", 0.1711, 0.1702, 0.0149], ["N", 0.3383, 0.5037, 0.0147], ["N", 0.5027, 0.8353, 0.0134], ["N", 0.5059, 0.3387, 0.0125], ["N", 0.6693, 0.6682, 0.0134], ["N", 0.8349, 0.0028, 0.0152], ["N", 0.6722, 0.1719, 0.0138], ["N", 0.8386, 0.5021, 0.0135], ["N", 0.0027, 0.8348, 0.0127], ["N", 0.9999, 0.3353, 0.0128], ["Ga", 0.1658, 0.666, 0.0546], ["Ga", 0.3324, 0.9997, 0.0562], ["Ga", 0.1674, 0.1671, 0.0561], ["Ga", 0.3348, 0.5009, 0.0558], ["Ga", 0.5, 0.8328, 0.0555], ["Ga", 0.5016, 0.3348, 0.0549], ["Ga", 0.6673, 0.6662, 0.0551], ["Ga", 0.8334, 0.0007, 0.0562], ["Ga", 0.6684, 0.1686, 0.0555], ["Ga", 0.8347, 0.5006, 0.0546], ["Ga", 0.9999, 0.8325, 0.0548], ["Ga", 0.9993, 0.3344, 0.0549], ["N", 0.0, 0.5, 0.0692], ["N", 0.1667, 0.8333, 0.0692], ["N", 0.0, 0.0, 0.0692], ["N", 0.1667, 0.3333, 0.0692], ["N", 0.3333, 0.6667, 0.0692], ["N", 0.3333, 0.1667, 0.0692], ["N", 0.5, 0.5, 0.0692], ["N", 0.6667, 0.8333, 0.0692], ["N", 0.5, 0.0, 0.0692], ["N", 0.6667, 0.3333, 0.0692], ["N", 0.8333, 0.6667, 0.0692], ["N", 0.8333, 0.1667, 0.0692], ["Ga", 0.0, 0.5, 0.111], ["Ga", 0.1667, 0.8333, 0.111], ["Ga", 0.0, 0.0, 0.111], ["Ga", 0.1667, 0.3333, 0.111], ["Ga", 0.3333, 0.6667, 0.111], ["Ga", 0.3333, 0.1667, 0.111], ["Ga", 0.5, 0.5, 0.111], ["Ga", 0.6667, 0.8333, 0.111], ["Ga", 0.5, 0.0, 0.111], ["Ga", 0.6667, 0.3333, 0.111], ["Ga", 0.8333, 0.6667, 0.111], ["Ga", 0.8333, 0.1667, 0.111], ["N", 0.1667, 0.6667, 0.1246], ["N", 0.3333, 1.0, 0.1246], ["N", 0.1667, 0.1667, 0.1246], ["N", 0.3333, 0.5, 0.1246], ["N", 0.5, 0.8333, 0.1246], ["N", 0.5, 0.3333, 0.1246], ["N", 0.6667, 0.6667, 0.1246], ["N", 0.8333, 1.0, 0.1246], ["N", 0.6667, 0.1667, 0.1246], ["N", 0.8333, 0.5, 0.1246], ["N", 0.0, 0.8333, 0.1246], ["N", 1.0, 0.3333, 0.1246], ["Ga", 0.1667, 0.6667, 0.1664], ["Ga", 0.3333, 1.0, 0.1664], ["Ga", 0.1667, 0.1667, 0.1664], ["Ga", 0.3333, 0.5, 0.1664], ["Ga", 0.5, 0.8333, 0.1664], ["Ga", 0.5, 0.3333, 0.1664], ["Ga", 0.6667, 0.6667, 0.1664], ["Ga", 0.8333, 1.0, 0.1664], ["Ga", 0.6667, 0.1667, 0.1664], ["Ga", 0.8333, 0.5, 0.1664], ["Ga", 0.0, 0.8333, 0.1664], ["Ga", 1.0, 0.3333, 0.1664], ["N", 0.0, 0.5, 0.1801], ["N", 0.1667, 0.8333, 0.1801], ["N", 0.0, 0.0, 0.1801], ["N", 0.1667, 0.3333, 0.1801], ["N", 0.3333, 0.6667, 0.1801], ["N", 0.3333, 0.1667, 0.1801], ["N", 0.5, 0.5, 0.1801], ["N", 0.6667, 0.8333, 0.1801], ["N", 0.5, 0.0, 0.1801], ["N", 0.6667, 0.3333, 0.1801], ["N", 0.8333, 0.6667, 0.1801], ["N", 0.8333, 0.1667, 0.1801], ["Ga", 0.0, 0.5, 0.2219], ["Ga", 0.1667, 0.8333, 0.2219], ["Ga", 0.0, 0.0, 0.2219], ["Ga", 0.1667, 0.3333, 0.2219], ["Ga", 0.3333, 0.6667, 0.2219], ["Ga", 0.3333, 0.1667, 0.2219], ["Ga", 0.5, 0.5, 0.2219], ["Ga", 0.6667, 0.8333, 0.2219], ["Ga", 0.5, 0.0, 0.2219], ["Ga", 0.6667, 0.3333, 0.2219], ["Ga", 0.8333, 0.6667, 0.2219], ["Ga", 0.8333, 0.1667, 0.2219], ["N", 0.1667, 0.6667, 0.2356], ["N", 0.3333, 1.0, 0.2356], ["N", 0.1667, 0.1667, 0.2356], ["N", 0.3333, 0.5, 0.2356], ["N", 0.5, 0.8333, 0.2356], ["N", 0.5, 0.3333, 0.2356], ["N", 0.6667, 0.6667, 0.2356], ["N", 0.8333, 1.0, 0.2356], ["N", 0.6667, 0.1667, 0.2356], ["N", 0.8333, 0.5, 0.2356], ["N", 0.0, 0.8333, 0.2356], ["N", 1.0, 0.3333, 0.2356], ["H", 0.3333, 1.0, 0.2574], ["H", 0.1667, 0.1667, 0.2574], ["H", 0.3333, 0.5, 0.2574], ["H", 0.5, 0.8333, 0.2574], ["H", 0.6667, 0.6667, 0.2574], ["H", 0.6667, 0.1667, 0.2574], ["H", 0.8333, 0.5, 0.2574], ["H", 0.0, 0.8333, 0.2574], ["H", 1.0, 0.3333, 0.2574], ["Dy", 0.6987, 0.6991, 0.9294], ["Dy", 0.3141, 0.5317, 0.8751], ["O", 0.4966, 0.454, 0.7503], ["O", 0.8383, 0.6451, 0.6446], ["O", 0.8159, 0.499, 0.9113], ["O", 0.478, 0.3949, 0.6999], ["O", 0.3143, 0.619, 0.7804], ["O", 0.663, 0.1132, 0.7253], ["O", 0.8312, 0.7618, 0.885], ["O", 0.5423, 0.6936, 0.8962], ["Si", 0.0197, 0.4153, 0.8499], ["Si", 0.8475, 0.0008, 0.9496], ["O", 0.1033, 0.7486, 0.8105], ["O", 0.6041, 0.9655, 0.9078], ["O", 0.2266, 0.3783, 0.8029], ["O", 0.3597, 0.838, 0.7476], ["N", 0.1696, 0.5588, 0.833], ["O", 0.8314, 0.2305, 0.9039], ["N", 0.6711, 0.2813, 0.6464], ["Si", 0.5048, 0.8185, 0.8932], ["O", 0.4794, 0.6573, 0.6859], ["Dy", 0.337, 0.9859, 0.721], ["O", 0.0846, 0.9153, 0.9057], ["O", 0.8751, 0.4114, 0.8421], ["O", 0.9437, 0.78, 0.7731], ["O", 0.727, 0.036, 0.6736], ["Si", 0.2302, 0.7691, 0.6621], ["O", 0.4697, 0.5726, 0.8386], ["O", 0.0754, 0.9768, 0.8131], ["Si", 0.9702, 0.7327, 0.742], ["Dy", 0.0285, 0.356, 0.9285], ["O", 0.1215, 0.0678, 0.6862], ["O", 0.3356, 0.8525, 0.6867], ["O", 0.538, 0.7378, 0.7443], ["O", 0.8225, 0.1356, 0.9584], ["O", 0.3354, 0.6465, 0.9609], ["Dy", 0.3042, 0.2714, 0.6699], ["O", 0.2167, 0.8685, 0.9603], ["N", 0.2996, 0.6516, 0.6431], ["O", 0.2754, 0.569, 0.7279], ["Si", 0.3287, 0.5029, 0.9505], ["O", 0.0173, 0.4781, 0.6354], ["O", 0.3792, 0.1858, 0.635], ["O", 0.8964, 0.9425, 0.641], ["O", 0.8399, 0.685, 0.7194], ["Si", 0.9558, 0.9259, 0.8944], ["N", 0.8166, 0.6369, 0.9584], ["O", 0.0257, 0.4344, 0.7863], ["Dy", 0.7482, 0.9817, 0.7286], ["O", 0.6642, 0.7477, 0.7976], ["O", 0.7611, 0.0294, 0.7758], ["O", 0.6174, 0.8096, 0.64], ["Si", 0.4886, 0.1503, 0.6525], ["O", 0.3379, 0.152, 0.9626], ["O", 0.779, 0.9744, 0.8283], ["Si", 0.1478, 0.4341, 0.7135], ["O", 0.1875, 0.3655, 0.964], ["Si", 0.7608, 0.9163, 0.6603], ["Dy", 0.8479, 0.5699, 0.8676], ["Dy", 0.7988, 0.0673, 0.8761], ["O", 0.7012, 0.3463, 0.9587], ["O", 0.9915, 0.5976, 0.7486], ["Dy", 0.794, 0.2138, 0.8084], ["O", 0.3359, 0.8606, 0.8395], ["O", 0.4788, 0.5359, 0.6377], ["O", 0.7885, 0.3253, 0.7627], ["Si", 0.1516, 0.4725, 0.6498], ["O", 0.4297, 0.139, 0.6838], ["O", 0.3239, 0.3282, 0.8599], ["Si", 0.6942, 0.1282, 0.6483], ["Si", 0.6889, 0.9043, 0.799], ["O", 0.0098, 0.3745, 0.7331], ["O", 0.7695, 0.8418, 0.6894], ["O", 0.2758, 0.4647, 0.918], ["O", 0.091, 0.7037, 0.8673], ["O", 0.0701, 0.6881, 0.6751], ["Si", 0.5029, 0.9337, 0.8342], ["Dy", 0.188, 0.8025, 0.9121], ["O", 0.0988, 0.8548, 0.7241], ["Si", 0.3515, 0.0224, 0.9517], ["Dy", 0.8701, 0.4889, 0.6686], ["Si", 0.1852, 0.4977, 0.7997], ["O", 0.776, 0.3848, 0.7086], ["N", 0.5205, 0.0224, 0.6388], ["Dy", 0.6918, 0.7367, 0.8467], ["O", 0.6125, 0.1002, 0.8368], ["N", 0.9852, 0.4978, 0.9548], ["Dy", 0.6439, 0.1594, 0.9293], ["O", 0.9917, 0.0327, 0.9641], ["N", 0.2766, 0.17, 0.7335], ["Si", 0.9539, 0.4429, 0.7561], ["O", 0.9706, 0.0672, 0.7306], ["O", 0.3378, 0.7406, 0.8939], ["N", 0.8492, 0.9601, 0.9152], ["O", 0.2096, 0.8581, 0.6367], ["Si", 0.4767, 0.4233, 0.8446], ["O", 0.5567, 0.8615, 0.8591], ["O", 0.7093, 0.8554, 0.9622], ["O", 0.4885, 0.3742, 0.8132], ["Si", 0.1768, 0.7235, 0.8379], ["Si", 0.3753, 0.7049, 0.7482], ["Si", 0.6893, 0.2659, 0.7315], ["Dy", 0.979, 0.8351, 0.681], ["Si", 0.4366, 0.3102, 0.7313], ["O", 0.8671, 0.7173, 0.8287], ["Si", 0.9957, 0.8114, 0.8067], ["O", 0.53, 0.8812, 0.804], ["O", 0.5359, 0.2423, 0.7396], ["O", 0.0791, 0.4296, 0.8819], ["Si", 0.8361, 0.5035, 0.9459], ["Si", 0.1259, 0.1385, 0.7182], ["O", 0.9796, 0.2586, 0.8371], ["Dy", 0.133, 0.1702, 0.8329], ["O", 0.8332, 0.1648, 0.6313], ["O", 0.379, 0.0161, 0.918], ["N", 0.1811, 0.3453, 0.6406], ["O", 0.4968, 0.0324, 0.9647], ["Dy", 0.6049, 0.616, 0.7146], ["O", 0.1744, 0.3059, 0.7069], ["O", 0.4819, 0.5195, 0.9586], ["O", 0.6224, 0.4952, 0.8625], ["Dy", 0.4713, 0.5347, 0.7896], ["O", 0.9916, 0.0425, 0.8689], ["O", 0.1066, 0.4721, 0.6831], ["Si", 0.4649, 0.6607, 0.6529]]}, "definitions": "The barrier for holes is the channel's valence edge less the insulator's, and that for electrons is the insulator's conduction edge less the channel's. By our own rule, the glass's valence edge passes over one filled level for every 20 anions, which in oxides usually puts it 0.2 to 0.7 eV under the highest, and with nitrogen can put it further. Its conduction edge passes over up to as many empty levels that are spread over fewer than ten atoms.", "run_times": ["r²SCAN and HSE06 on the channel's crystal in our DFT code (4 atoms): 11 s on 16 vCPUs (Intel Xeon).", "melt, quench and vibrations of the glass with PET-MAD, 6 runs (109 atoms): 2,090 to 2,168 s each on 4 vCPUs (AMD EPYC).", "r²SCAN relaxation of the glass in our DFT code, 6 runs (109 atoms): 207 to 809 s each on 16 vCPUs (AMD EPYC, Intel Xeon).", "levels of the glass in our DFT code, once with HSE06 and twice with dielectric-dependent PBE0, 6 runs (109 atoms): 209 to 1,021 s each on 16 vCPUs (AMD EPYC, Intel Xeon).", "melt and quench of the insulator on the channel with PET-MAD, 10 runs (293 atoms): 909 to 2,349 s each on 16 vCPUs (AMD EPYC, Intel Xeon).", "r²SCAN relaxation of the stack in our DFT code, 10 runs (383 atoms): 430 to 835 s each on 16 vCPUs (AMD EPYC, Intel Xeon)."]}